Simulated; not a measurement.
{"title": "On GaF₃(01-12) at its sixfold site, one Ga atom takes 2 Cl in exchange for the surface's halide", "sort": "ligand exchange", "process": "A model of a step in thermal atomic layer etching. Materials and reagents are varied systematically, so this pair needn't be a known or workable etch.", "surface": "GaF₃(01-12) at its sixfold site. The reacting atom is one of the top Ga atoms, chosen for its bonds to F. It starts with 6 F as neighbours, of which 1 F is terminal.", "notation": "Each energy is that of its equation's right side less the left, so it's negative where energy is released. What isn't in square brackets is a gas.", "series": [{"series": "On fluorides and fluorinated surfaces, a metal atom takes 2 Cl in exchange for the surface's halide", "what_changes": "the surface", "here": "GaF₃(01-12) at its sixfold site"}, {"series": "On surfaces of GaF₃, a metal atom takes 2 Cl in exchange for the surface's halide", "what_changes": "the face or the site", "here": "GaF₃(01-12) at its sixfold site"}, {"series": "On GaF₃(01-12) at its sixfold site, one Ga atom takes 2 of an anionic ligand in exchange for the surface's halide", "what_changes": "the ligand", "here": "Cl"}, {"series": "On GaF₃(01-12) at its sixfold site, one Ga atom takes one Cl after another", "what_changes": "their number", "here": 2}], "method": {"slab": "The slab was cut from the crystal, at r²SCAN+rVV10's lattice, as a stoichiometric and nonpolar one whose ending the learned potential PET-MAD chose. Both its sides were relaxed in r²SCAN+rVV10 before its lowest atoms were held. For this record DFT relaxed all but the 56 held atoms of the slab's 192 (Ga₄₈F₁₄₄), in a periodic cell of 14.21 by 14.21 Å at 86° (2.01 nm²) that is 30 Å high.", "dft": "Plane-wave PAW DFT in our DFT code, with a cutoff of 570 eV (around which the plane waves fade out), the Γ point alone, Gaussian smearing of 0.02 eV and a dipole correction. Each gas is one molecule in a box, at the same cutoff. Structures were converged on r²SCAN+rVV10's own forces, to 0.03 eV/Å unless a doubt says otherwise, by our optimiser, in which a learned potential only chooses the next point. Each energy is then a single point with a search for lower electronic states, magnetic ones included. The values in HSE06-D3(BJ), rev-vdW-DF2, RPBE and ωB97M-V are such single points on r²SCAN+rVV10's structures, and not those methods' own minima or saddles. RPBE has no dispersion term, so can put a state that dispersion binds, as it does a large adsorbed molecule, far too high.", "search": "Each changed surface was searched with the potential PET-MAD-S 1.6, learned from r²SCAN without spin, with D3(BJ) added, in 144 to 816 relaxations from random starts, short hot dynamics, ligands placed anew and hops of anions. Only forms in which every ligand is whole and bonded to the reacting atom, and no other metal atom has moved by over 1.6 Å, were counted. Those counts include a deeper search, from new starts and with more moves of anions, for the surface with 2 Cl on its Ga atom and 2 F fewer and the surface without its Ga atom and 3 F. The vacancy was also searched without the limit on moves. Molecules' shapes and spins were searched with the learned potential OrbMol-v2. DFT relaxed the lowest one or few of each, and its own lowest is given. A lower form may exist.", "crystal": "The bulk crystal is GaF₃ in the space group R-3c, relaxed in r²SCAN+rVV10, with a 5×5×5 mesh of k-points."}, "known_errors": ["This sort missed our check against the temperatures at which chlorosilanes and TiCl₄ begin to etch fluoride powders, which tests only an order. Over 17 cases, the energy of an atom's whole removal from one flat face in r²SCAN+rVV10 put 28 of 38 like pairs (74%) in the measured order, where the mark was 75% and chance gives 50%. Those cases rest on seven slabs, and no other ligand or sort of surface was tested.", "A search with twice the effort and another seed led DFT to a form of one of the changed surfaces over 0.1 eV lower in 11 of 46 repeated cases (by up to 1.33 eV). Those repeats were made without any deeper search. On halides, slabs with 1.5 to 2.1 times the atoms changed 12 cases' energies by 0.076 eV on average (2.1% of their mean size), and by at most 0.22. VASP, on the same structures and where it found the same total moments, changed 26 cases' energies by 0.035 eV on average (1.3% of their mean size), and by at most 0.18. A finer k-mesh changed 24 cases' energies by 0.007 eV on average (0.2% of their mean size), and by at most 0.08.", "With two or more ligands on the atom, one search alone can miss a far lower form. ", "Molecules and crystals passed our check of the changes between like cases, against measured or tabulated enthalpies, which include the vibrations that these energies lack. r²SCAN+rVV10's mean errors, with their shares of the enthalpies' mean size, were 0.17 eV (5%) for 19 sublimations of halides, 0.10 eV (9%) for 13 gaseous dimers and adducts, 0.31 eV (33%) for 9 gas reactions that each exchange two to four F for Cl (half of it from InF₃ alone) and 0.33 eV (35%) for 4 reactions that form gaseous acetylacetonates. In the first two groups its values mostly lie above the enthalpies. On r²SCAN+rVV10's structures the four shares were 4, 8, 50 and 52% in HSE06-D3(BJ); 11, 10, 39 and 46% in rev-vdW-DF2; 43, 42, 41 and 53% in RPBE; 4, 5, 35 and 24% in ωB97M-V.", "Energies are electronic ones, extrapolated to no smearing, with no zero-point, thermal or entropy terms and no spin–orbit coupling. They hold for this slab and coverage, and the slab's size wasn't varied for this case.", "These are differences between minima. No barrier was calculated, nor any decomposition of the ligands, and each gas is the one written molecule, though some would condense or form larger ones."], "values": [{"quantity": "energy to take up the last ligand from its acid", "definition": "[the surface with 1 Cl on its Ga atom and 1 F fewer] + HCl → [the surface with 2 Cl on its Ga atom and 2 F fewer] + HF", "eV": {"r²SCAN+rVV10": 0.17, "HSE06-D3(BJ)": 0.13, "rev-vdW-DF2": 0.14, "RPBE": 0.5, "ωB97M-V": 0.19}, "agreement": "The 4 methods with dispersion agree on the sign, and span 0.06 eV, or 35% of r²SCAN+rVV10's value. RPBE, without dispersion, has the same sign as r²SCAN+rVV10."}, {"quantity": "energy for the atom to leave with its ligands", "definition": "[the surface with 2 Cl on its Ga atom and 2 F fewer] → [the surface without its Ga atom and 3 F] + GaFCl₂", "eV": {"r²SCAN+rVV10": 3.91, "HSE06-D3(BJ)": 3.37, "rev-vdW-DF2": 2.95, "RPBE": 0.92, "ωB97M-V": 3.64}, "agreement": "The 4 methods with dispersion agree on the sign, and span 0.96 eV, or 25% of r²SCAN+rVV10's value. RPBE, without dispersion, has the same sign as r²SCAN+rVV10."}, {"quantity": "energy for the atom to leave as its plain halide", "definition": "[the starting surface] → [the surface without its Ga atom and 3 F] + GaF₃", "eV": {"r²SCAN+rVV10": 4.67, "HSE06-D3(BJ)": 4.11, "rev-vdW-DF2": 3.62, "RPBE": 2.06, "ωB97M-V": 4.39}, "agreement": "The 4 methods with dispersion agree on the sign, and span 1.05 eV, or 22% of r²SCAN+rVV10's value. RPBE, without dispersion, has the same sign as r²SCAN+rVV10."}, {"quantity": "energy of the whole removal from this site", "definition": "[the starting surface] + 2 HCl → [the surface without its Ga atom and 3 F] + GaFCl₂ + 2 HF", "eV": {"r²SCAN+rVV10": 3.87, "HSE06-D3(BJ)": 3.19, "rev-vdW-DF2": 2.85, "RPBE": 1.3, "ωB97M-V": 3.57}, "agreement": "The 4 methods with dispersion agree on the sign, and span 1.02 eV, or 26% of r²SCAN+rVV10's value. RPBE, without dispersion, has the same sign as r²SCAN+rVV10."}, {"quantity": "energy of the vacancy's healing", "definition": "[the surface without its Ga atom and 3 F] → [the surface without its Ga atom and 3 F, with its other metal atoms free to change sites]", "eV": {"r²SCAN+rVV10": -0.97, "HSE06-D3(BJ)": -0.92, "rev-vdW-DF2": -0.96, "RPBE": -1.15, "ωB97M-V": -0.94}, "agreement": "The 4 methods with dispersion agree on the sign, and span 0.05 eV, or 5% of r²SCAN+rVV10's value. RPBE, without dispersion, has the same sign as r²SCAN+rVV10."}, {"quantity": "energy of the whole removal from the bulk crystal", "definition": "[one Ga atom's share of the bulk crystal] + 2 HCl → GaFCl₂ + 2 HF", "eV": {"r²SCAN+rVV10": 2.13, "HSE06-D3(BJ)": 1.61, "rev-vdW-DF2": 1.45, "RPBE": 0.38, "ωB97M-V": 1.93}, "agreement": "The 4 methods with dispersion agree on the sign, and span 0.68 eV, or 32% of r²SCAN+rVV10's value. RPBE, without dispersion, has the same sign as r²SCAN+rVV10."}, {"quantity": "dimerisation energy of the product", "definition": "2 GaFCl₂ → (GaFCl₂)₂", "eV": {"r²SCAN+rVV10": -1.77, "HSE06-D3(BJ)": -1.59, "rev-vdW-DF2": -1.42, "RPBE": -1.02, "ωB97M-V": -1.68}, "agreement": "The 4 methods with dispersion agree on the sign, and span 0.35 eV, or 20% of r²SCAN+rVV10's value. RPBE, without dispersion, has the same sign as r²SCAN+rVV10."}, {"quantity": "energy to take up the last ligand from another reagent", "definition": "[the surface with 1 Cl on its Ga atom and 1 F fewer] + SiCl₄ → [the surface with 2 Cl on its Ga atom and 2 F fewer] + SiFCl₃", "eV": {"r²SCAN+rVV10": -0.37, "HSE06-D3(BJ)": -0.3, "rev-vdW-DF2": -0.34, "RPBE": 0.04, "ωB97M-V": -0.33}, "agreement": "The 4 methods with dispersion agree on the sign, and span 0.07 eV, or 19% of r²SCAN+rVV10's value. RPBE, without dispersion, has the opposite sign to r²SCAN+rVV10."}, {"quantity": "energy of the whole removal from this site by that reagent", "definition": "[the starting surface] + 2 SiCl₄ → [the surface without its Ga atom and 3 F] + GaFCl₂ + 2 SiFCl₃", "eV": {"r²SCAN+rVV10": 2.78, "HSE06-D3(BJ)": 2.32, "rev-vdW-DF2": 1.9, "RPBE": 0.38, "ωB97M-V": 2.52}, "agreement": "The 4 methods with dispersion agree on the sign, and span 0.88 eV, or 32% of r²SCAN+rVV10's value. RPBE, without dispersion, has the same sign as r²SCAN+rVV10."}], "notes": ["In the search for the surface with 2 Cl on its Ga atom and 2 F fewer, the learned potential met a form 0.50 eV below its own lowest, in which a ligand was no longer bonded to the reacting atom, and which DFT didn't calculate. That form was passed over, so the state may be metastable.", "The energies of leaving and removal are to the vacancy at the atom's own site. Adding the energy of healing gives them once its neighbours have moved."], "states": {"about": "All of these are r²SCAN+rVV10's, unless a key names another method. An atom's number is its place in the cell, and a bonded neighbour is any atom within about 1.3 times the sum of the covalent radii. A slab's gap and edges are those of the whole thin slab at its k-points, surface states and underside included, so they aren't the material's own. Where a molecule has no bound empty level, its LUMO is a state of its box. The dipole is the whole cell's, and is positive where its positive end is on top. Numbers differ from state to state. Positions are those of the reacting atom, its ligands and their bonded neighbours, or of the atoms around a vacancy, with the vacuum along +z.", "each": [{"state": "the starting surface", "formula": "Ga₄₈F₁₄₄", "bonded_neighbours_Å": {"Ga46": "F182 1.74, F141 1.92, F149 1.94, F171 1.94, F168 1.96, F128 1.96"}, "bonds_that_tie_it_to_the_surface_Å": {"Ga46": [1.92, 1.94, 1.94, 1.96, 1.96]}, "bader_charges_e": {"Ga46": 2.22}, "gap_eV": {"r²SCAN+rVV10": 4.49, "HSE06-D3(BJ)": 6.03}, "band_edges_from_the_vacuum_eV": {"r²SCAN+rVV10": {"highest_filled": -10.25, "lowest_empty": -5.76}, "HSE06-D3(BJ)": {"highest_filled": -11.43, "lowest_empty": -5.4}}, "dipole_e_Å": 0.0, "positions_Å": "Ga46 4.77 7.76 15.10; F128 5.06 7.21 13.24; F141 6.63 7.32 15.37; F149 4.32 5.91 15.44; F168 5.35 9.52 14.47; F171 2.97 8.10 14.45; F182 4.41 8.32 16.70"}, {"state": "the surface with 1 Cl on its Ga atom and 1 F fewer", "formula": "Ga₄₈ClF₁₄₃", "other_starts_relaxed_by_dft_lie_higher_by_eV": [0.16, 0.29, 0.4], "bonded_neighbours_Å": {"Ga46": "F141 1.93, F149 1.94, F171 1.95, F168 1.96, F128 1.99, Cl192 2.13"}, "bonds_that_tie_it_to_the_surface_Å": {"Ga46": [1.93, 1.94, 1.95, 1.96, 1.99]}, "ligands'_bonds_to_metal_atoms_Å": ["Cl: Cl192–Ga46 2.13"], "rise_from_its_starting_place_Å": 0.05, "bader_charges_e": {"Ga46": 2.1, "Cl192": -0.56}, "gap_eV": {"r²SCAN+rVV10": 3.33, "HSE06-D3(BJ)": 4.38}, "dipole_e_Å": 0.09}, {"state": "the surface with 2 Cl on its Ga atom and 2 F fewer", "formula": "Ga₄₈Cl₂F₁₄₂", "other_starts_relaxed_by_dft_lie_higher_by_eV": [0.0, 0.03, 0.37], "bonded_neighbours_Å": {"Ga46": "F167 1.89, F141 1.91, F170 1.94, F128 1.96, Cl191 2.30, Cl192 2.36"}, "bonds_that_tie_it_to_the_surface_Å": {"Ga46": [1.89, 1.91, 1.94, 1.96]}, "ligands'_bonds_to_metal_atoms_Å": ["Cl: Cl191–Ga42 2.50, Cl191–Ga46 2.30", "Cl: Cl192–Ga34 2.28, Cl192–Ga46 2.36"], "rise_from_its_starting_place_Å": -0.05, "bader_charges_e": {"Ga46": 2.05, "Cl191": -0.54, "Cl192": -0.52, "sum over the ligands": -1.06}, "gap_eV": {"r²SCAN+rVV10": 4.29, "HSE06-D3(BJ)": 5.4}, "band_edges_from_the_vacuum_eV": {"r²SCAN+rVV10": {"highest_filled": -9.73, "lowest_empty": -5.45}, "HSE06-D3(BJ)": {"highest_filled": -10.48, "lowest_empty": -5.08}}, "dipole_e_Å": 0.39, "positions_Å": "Ga34 4.50 4.19 14.75; Ga42 5.00 11.15 14.82; Ga46 4.92 7.95 15.05; F128 4.97 7.11 13.27; F141 6.71 7.34 15.28; F167 5.33 9.46 13.99; F170 3.02 8.16 14.72; Cl191 5.18 9.52 16.71; Cl192 4.35 5.96 16.18"}, {"state": "HCl", "formula": "HCl", "bonded_neighbours_Å": {"H1": "Cl2 1.28"}, "bader_charges_e": {"H1": 0.29, "Cl2": -0.29}}, {"state": "HF", "formula": "HF", "bonded_neighbours_Å": {"H1": "F2 0.92"}, "bader_charges_e": {"H1": 0.72, "F2": -0.72}}, {"state": "the surface without its Ga atom and 3 F", "formula": "Ga₄₇F₁₄₁", "other_starts_relaxed_by_dft_lie_higher_by_eV": [0.04, 0.28, 0.29, 0.38], "bonded_neighbours_Å": {"F178": "Ga34 1.86, Ga44 2.02", "F165": "Ga42 1.74", "F140": "Ga31 1.74", "F127": "Ga25 1.88, Ga34 1.93", "Ga34": "F147 1.80, F148 1.85, F178 1.86, F127 1.93, F170 1.94", "Ga44": "F168 1.84, F95 1.85, F171 1.87, F169 1.95, F178 2.02, F179 2.05", "Ga35": "F177 1.73, F162 1.84, F142 1.87, F149 1.89, F143 1.94"}, "gap_eV": {"r²SCAN+rVV10": 4.25, "HSE06-D3(BJ)": 5.78}, "dipole_e_Å": 0.52, "positions_Å": "Ga34 4.30 5.63 14.39; Ga35 4.36 0.48 15.04; Ga44 1.24 7.34 14.86; F127 5.02 6.93 13.16; F140 6.70 7.30 15.70; F165 5.46 9.54 14.65; F178 3.23 7.01 15.01"}, {"state": "GaFCl₂", "formula": "GaCl₂F", "bonded_neighbours_Å": {"Ga1": "F2 1.73, Cl4 2.09, Cl3 2.09"}, "bader_charges_e": {"Ga1": 1.76, "F2": -0.7, "Cl3": -0.53, "Cl4": -0.53}, "homo_lumo_gap_eV": {"r²SCAN+rVV10": 5.86, "HSE06-D3(BJ)": 6.82}, "positions_Å": "Ga1 8.15 7.65 7.91; F2 8.42 9.35 7.76; Cl3 6.90 6.72 6.51; Cl4 9.10 6.64 9.48"}, {"state": "GaF₃", "formula": "GaF₃", "bonded_neighbours_Å": {"Ga1": "F4 1.72, F2 1.72, F3 1.72"}, "bader_charges_e": {"Ga1": 2.07, "F4": -0.69}}, {"state": "the surface without its Ga atom and 3 F, with its other metal atoms free to change sites", "formula": "Ga₄₇F₁₄₁", "other_starts_relaxed_by_dft_lie_higher_by_eV": [0.09, 0.1, 0.11, 0.23], "bonded_neighbours_Å": {"F168": "Ga31 1.72", "Ga31": "F168 1.72, F139 1.84, F138 1.90, F165 1.91, F127 2.01", "F165": "Ga42 1.85, Ga31 1.91", "F127": "Ga25 1.86, Ga31 2.01", "Ga34": "F140 1.72, F149 1.84, F147 1.87, F146 1.92, F171 1.93", "Ga36": "F177 1.76, F146 1.85, F89 1.87, F101 1.88, F104 1.91", "Ga44": "F95 1.85, F170 1.86, F169 1.89, F172 1.95, F97 1.98, F96 1.99", "Ga15": "F174 1.71, F179 1.89, F137 1.90, F99 1.91, F95 1.92"}, "gap_eV": {"r²SCAN+rVV10": 4.44, "HSE06-D3(BJ)": 5.98}, "dipole_e_Å": 0.3}, {"state": "(GaFCl₂)₂", "formula": "Ga₂Cl₄F₂", "bonded_neighbours_Å": {"Ga1": "F2 1.91, F6 1.91, Cl4 2.09, Cl3 2.09", "Ga5": "F2 1.91, F6 1.91, Cl8 2.09, Cl7 2.09"}, "bader_charges_e": {"Ga1": 1.82, "Ga5": 1.82, "F6": -0.74, "Cl8": -0.54}}, {"state": "SiCl₄", "formula": "SiCl₄", "bonded_neighbours_Å": {"Si1": "Cl3 2.02, Cl2 2.02, Cl5 2.02, Cl4 2.02"}, "bader_charges_e": {"Si1": 3.03, "Cl5": -0.76}}, {"state": "SiFCl₃", "formula": "SiCl₃F", "bonded_neighbours_Å": {"Si1": "F2 1.57, Cl3 2.01, Cl4 2.01, Cl5 2.01"}, "bader_charges_e": {"Si1": 3.14, "F2": -0.86, "Cl5": -0.76}}]}, "run_times": ["r²SCAN+rVV10 relaxation in our DFT code, with the learned potential PET-MAD choosing the steps, 19 runs (188 to 192 atoms): 59 to 524 s each on 16 vCPUs (AMD EPYC, Intel Xeon).", "r²SCAN+rVV10 single point in our DFT code, with a search for lower electronic states, 19 runs (188 to 192 atoms): 106 to 491 s each on 16 vCPUs (AMD EPYC, Intel Xeon).", "search for low forms with the learned potential PET-MAD and D3(BJ), 8 runs (188 to 192 atoms): 2,533 to 7,523 s each on 16 vCPUs (AMD EPYC, Intel Xeon).", "rev-vdW-DF2 single point in our DFT code, with a search for lower electronic states, 5 runs (188 to 192 atoms): 71 to 211 s each on 16 vCPUs (AMD EPYC, Intel Xeon, Intel Xeon 6975P-C).", "RPBE single point in our DFT code, with a search for lower electronic states, 5 runs (188 to 192 atoms): 50 to 232 s each on 16 vCPUs (AMD EPYC, Intel Xeon, Intel Xeon 6975P-C).", "HSE06-D3(BJ) single point in our DFT code, with a search for lower electronic states, 2 runs (192 atoms): 20 to 21 s each on one H200.", "ωB97M-V single point in our DFT code, with a search for lower electronic states, 2 runs (192 atoms): 54 to 58 s each on one H200.", "HSE06-D3(BJ) single point in our DFT code, with a search for lower electronic states (192 atoms): 23 s on one H100.", "ωB97M-V single point in our DFT code, with a search for lower electronic states, 3 runs (188 to 192 atoms): 56 to 57 s each on one H100.", "search for a molecule's low forms with the learned potential OrbMol-v2, 7 runs (2 to 7 atoms): 9 to 20 s each on 8 vCPUs (AMD EPYC, Intel Xeon).", "r²SCAN+rVV10 relaxation of a molecule in our DFT code, with the learned potential OrbMol-v2 choosing the steps, 7 runs (2 to 8 atoms): 12 to 17 s each on 16 vCPUs (AMD EPYC).", "r²SCAN+rVV10 single point of a molecule in our DFT code, with a search for lower electronic states, 6 runs (2 to 5 atoms): 28 to 37 s each on 8 vCPUs (AMD EPYC).", "rev-vdW-DF2 single point of a molecule in our DFT code, with a search for lower electronic states, 6 runs (2 to 5 atoms): 18 to 26 s each on 8 vCPUs (AMD EPYC).", "RPBE single point of a molecule in our DFT code, with a search for lower electronic states, 6 runs (2 to 5 atoms): 9 to 12 s each on 8 vCPUs (AMD EPYC).", "HSE06-D3(BJ) single point of a molecule in our DFT code, with a search for lower electronic states, 6 runs (2 to 5 atoms): 17 to 28 s each on 8 vCPUs (AMD EPYC).", "ωB97M-V single point of a molecule in our DFT code, with a search for lower electronic states, 6 runs (2 to 5 atoms): 60 to 99 s each on 8 vCPUs (AMD EPYC).", "HSE06-D3(BJ) single point in our DFT code, with a search for lower electronic states, 2 runs (188 atoms): 686 to 738 s each on 16 vCPUs (AMD EPYC, Intel Xeon).", "a run of our DFT code that needed more memory, 2 runs (188 atoms): 745 to 1,726 s each on 16 vCPUs (Intel Xeon).", "r²SCAN+rVV10 single point of a molecule in our DFT code, with a search for lower electronic states (8 atoms): 21 s on 16 vCPUs (AMD EPYC).", "rev-vdW-DF2 single point of a molecule in our DFT code, with a search for lower electronic states (8 atoms): 17 s on 16 vCPUs (AMD EPYC).", "RPBE single point of a molecule in our DFT code, with a search for lower electronic states (8 atoms): 9 s on 16 vCPUs (AMD EPYC).", "HSE06-D3(BJ) single point of a molecule in our DFT code, with a search for lower electronic states (8 atoms): 14 s on one H200.", "ωB97M-V single point of a molecule in our DFT code, with a search for lower electronic states (8 atoms): 23 s on one H200.", "r²SCAN+rVV10 single point of the bulk crystal in our DFT code, with a search for lower electronic states (8 atoms): 5 s on 16 vCPUs (AMD EPYC).", "rev-vdW-DF2 single point of the bulk crystal in our DFT code, with a search for lower electronic states (8 atoms): 5 s on 16 vCPUs (AMD EPYC).", "RPBE single point of the bulk crystal in our DFT code, with a search for lower electronic states (8 atoms): 4 s on 16 vCPUs (AMD EPYC).", "HSE06-D3(BJ) single point of the bulk crystal in our DFT code, with a search for lower electronic states (8 atoms): 56 s on 16 vCPUs (AMD EPYC).", "ωB97M-V single point of the bulk crystal in our DFT code, with a search for lower electronic states (8 atoms): 18 s on one H200."]}